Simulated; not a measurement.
{"formula": "Ca2ZnSi2O7", "space_group": "P-42_1m", "property": "electronic permittivity and Born charges", "method": {"name": "HSE06 perturbation theory, with the ions held, on the structure from r²SCAN", "program": "dft", "known_error": "In our tests of HSE06 on 19 crystals without moments, the electronic permittivity was typically 2% from the measured one, and at worst 35% too low."}, "notes": ["The indices and the reflectance, at normal incidence, hold well below the gap and above the vibrations, and the polarisability is by Clausius and Mossotti's relation. A single permittivity is a mean over directions, and the single index and the reflectance follow from the mean electronic permittivity. The principal indices are listed lowest first, and the birefringence is their spread.", "Tensors have x along a and y in the plane of a and b, and a Born tensor is that of the atom at its site's listed position, with a row for each direction of the field. An element's sites are numbered in the structure's order.", "The structure's stability wasn't tested in HSE06.", "The remaining notes are on the crystal's structure and ground state.", "The gap in r²SCAN is typically 20 to 30% too narrow, by our tests."], "structure": {"cell": {"a": 7.81, "c": 4.992}, "sites": [["Ca", "4e", 0.1681, 0.6681, 0.4967], ["Zn", "2a", 0, 0, 0], ["Si", "4e", 0.359, 0.859, 0.066], ["O", "2c", 0, 0.5, 0.8167], ["O", "4e", 0.3584, 0.8584, 0.746], ["O", "8f", 0.0823, 0.1852, 0.7796]], "relaxed_in": "r²SCAN", "starting_structure": "a measured one from the Crystallography Open Database"}, "values": {"electronic_permittivity": 2.77, "refractive_index": 1.66, "principal_refractive_indices": [1.659, 1.666, 1.666], "birefringence": 0.008, "reflectance_below_the_gap": 0.062, "electronic_polarisability_Å3_per_formula_unit": 13.5, "electronic_permittivity_tensor": [[2.78, 0, 0], [0, 2.78, 0], [0, 0, 2.75]], "born_charges_e": [{"site": "Ca", "mean": 2.43, "tensor": [[2.38, 0.2, -0.13], [0.2, 2.38, -0.13], [-0.09, -0.09, 2.52]]}, {"site": "Zn", "mean": 2.02, "tensor": [[2.2, 0, 0], [0, 2.2, 0], [0, 0, 1.65]]}, {"site": "Si", "mean": 2.89, "tensor": [[2.9, 0.02, -0.01], [0.02, 2.9, -0.01], [0.01, 0.01, 2.86]]}, {"site": "O1", "mean": -1.92, "tensor": [[-2.11, 0.75, 0], [0.75, -2.11, 0], [0, 0, -1.54]]}, {"site": "O2", "mean": -1.76, "tensor": [[-1.54, -0.08, -0.04], [-0.08, -1.54, -0.04], [-0.01, -0.01, -2.2]]}, {"site": "O3", "mean": -1.8, "tensor": [[-1.68, -0.21, 0.08], [-0.26, -2.11, -0.09], [0.08, 0.02, -1.62]]}]}, "measured": ["The measured refractive index is 1.657, for visible light polarised along c (quoted by Fleischer et al., U.S. Geological Survey Bulletin 1627, 1984).", "The measured refractive index is 1.669, for visible light polarised in the basal plane (quoted by Fleischer et al., U.S. Geological Survey Bulletin 1627, 1984).", "An index that is measured with visible or near-infrared light lies above its long-wavelength limit, and the more so the nearer the light is to the gap.", "Measured: refractive index 1.6624 (hardystonite, at 589 nm, along c).", "Measured: refractive index 1.6618 (at 589 nm, least principal value)."], "ground_state": {"method": "r²SCAN", "program": "dft", "energy_above_hull_meV_per_atom": 8, "magnetic_order": "none"}, "run_times": {"this_property": ["HSE06 single point (24 atoms, 8 k-points): 14 s on 16 vCPUs (AMD EPYC).", "HSE06 DFPT permittivity and Born charges with their ground state (24 atoms, 8 k-points): 2.4 min on 16 vCPUs (AMD EPYC).", "Together these used 43 vCPU-minutes."]}}